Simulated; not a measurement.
{"material": "amorphous Ta₇₅Ti₂₅ oxide", "family": "optical oxide films and glasses", "design": {"base": "Ta", "second": "Ti", "second_percent": 25, "third": null, "third_percent": 0, "fourth": null, "fourth_percent": 0}, "nominal_atomic_percent": {"O": 70.37, "Ta": 22.22, "Ti": 7.41}, "method": "The learned potential PET-MAD-S 1.6 cooled 6 melts of about 99 atoms (starting temperature 4000 to 4400 K) at 88 to 96 K/ps, with its pressure corrected to DFT's, to 45% of their starting temperature, and then to 300 K in a few ps. r²SCAN+rVV10 then relaxed each glass's atoms and volume at 0 K. Springs kept the hot anions from pairing. So fast a quench leaves more disorder than a real glass has, and the composition may really crystallise or unmix. VASP then calculated the cells in r²SCAN+rVV10 at one k-point, without spin. A cell counts as relaxed if no force is over 0.15 eV/Å. A learned potential proposes how the ions follow a strain or a field, and directions in which it slides are pinned. That can leave one cell's modulus a fifth too high. The moduli are Voigt's averages, an upper bound. Neighbours are counted within 1.32 times the cation's usual distance to its three nearest anions, and their means are over the cations. The mean bond length averages each kind of bond's median. The formation energy is from the elements' crystals and molecules, whose runs had their own cutoff and k-meshes, with no correction. The electrons' responses are plain r²SCAN's. The spectrum is of independent electrons on a finer mesh, with the empty bands raised by HSE06's shift. Tauc's line is fitted where α is 30,000 to 200,000 per cm, and no gap is given where it ends well below the cells' lowest transitions. The index is at 633 nm, from ε∞ in a finite field, with that spectrum's dispersion.", "check_against_measurements": {"summary": "Against measurements on dense films and bulk glasses of oxides and oxynitrides, this method's mean error, and its root-mean-square error in a change, were: density 1% low and 5% (45 cases); Young's modulus 18% low and 21% (29 cases); index 1% high and 3% (34 cases); dielectric constant κ 3% low and 37% (76 cases); Tauc gap 13% low and 23% (31 cases, and 1 with no value). Over amorphous materials of all sorts, they were 1% high and 2% for 50 bond lengths, and 1% high and 13% for 53 coordination numbers. No formation energy or thermal conductivity was compared.", "properties": {"density": {"bar": "met", "least_change_taken_as_resolved": "12%"}, "Young's modulus": {"bar": "missed, with an error in a change of 21% (23% among films), against a bar of 11% and 64% for predicting no change", "least_change_taken_as_resolved": "26%"}, "refractive index": {"bar": "missed, with an error in a change of 4.1% among films, against a bar of 3.5% and 19% for predicting no change", "least_change_taken_as_resolved": "7%"}, "dielectric constant κ": {"bar": "missed, with an error in a change of 37% (45% among films), against a bar of 15% and 90% for predicting no change", "least_change_taken_as_resolved": "57%"}, "Tauc gap": {"bar": "missed, with an error in a change of 23%, against a bar of 9% and 39% for predicting no change", "least_change_taken_as_resolved": "26%"}, "mean bond length": {"bar": "missed, with an error in a change of 2.7% among films, against a bar of 2% and 22% for predicting no change", "least_change_taken_as_resolved": "4%"}, "mean coordination number": {"bar": "missed, with an error in a change of 13% (15% among films), against a bar of 10% and 69% for predicting no change", "least_change_taken_as_resolved": "17%"}}}, "density_g_per_cm3": {"mean": 6.88, "standard_error": 0.157, "cells": 6}, "youngs_modulus_gpa": {"mean": 97.395, "standard_error": 5.449, "cells": 6}, "refractive_index": {"mean": 2.172, "standard_error": 0.041, "cells": 4}, "static_dielectric_constant": {"mean": 22.512, "standard_error": 2.787, "cells": 4}, "tauc_gap_ev": {"mean": 4.356, "standard_error": 0.027, "cells": 4}, "mean_coordination": {"mean": 5.602, "standard_error": 0.079, "cells": 6}, "mean_bond_length_angstrom": {"mean": 1.949, "standard_error": 0.005, "cells": 6}, "formation_energy_ev_per_atom": {"mean": -3.087, "standard_error": 0.007, "cells": 6}, "reuss_lower_bound_on_youngs_modulus_gpa": 83.535, "neighbours": {"O": {"Ta": {"number": 1.792, "median_distance_angstrom": 1.959}, "Ti": {"number": 0.567, "median_distance_angstrom": 1.918}}, "Ta": {"O": {"number": 5.674, "median_distance_angstrom": 1.959}}, "Ti": {"O": {"number": 5.386, "median_distance_angstrom": 1.918}}}, "spectrum": {"note": "Near and below the gap it includes the defect states that so fast a quench leaves.", "photon_energy_ev": [3.4, 3.9, 4.4, 4.9, 5.4, 5.9, 6.4, 6.9, 7.4], "epsilon_2": [0.0, 0.0, 0.054, 0.928, 2.86, 4.703, 5.775, 5.843, 5.495]}, "notes_on_the_results": {"remarks": ["HSE06's highest filled and lowest empty levels at Γ, which may be a defect's, lie 4.18, 4.26, 4.52, 4.34 eV apart in the cells. It puts the six levels on each side of the gap 1.16 eV further apart, on average, than r²SCAN does.", "Tauc's line is fitted to the cells' mean r²SCAN spectrum of independent electrons, raised by that much, where α is 30,000 to 200,000 cm⁻¹. α first reaches 10,000 cm⁻¹ at 4.55 eV and 100,000 cm⁻¹ at 5.00 eV.", "The cells' own indices are 2.206, 2.237, 2.193, 2.048, and those cells' mean density is 6.791 g/cm³."]}, "run_times": ["melt and quench on the learned potential PET-MAD-S 1.6 (with VASP's single points, to correct its pressure), 6 runs (98 to 101 atoms): 7,292 to 8,422 s each on 4 vCPUs (AMD EPYC, Intel Xeon).", "r²SCAN+rVV10 relaxation in VASP, 6 runs (98 to 101 atoms): 774 to 6,377 s each on 16 vCPUs (AMD EPYC).", "r²SCAN response to a field in VASP, 4 runs (98 to 101 atoms): 1,862 to 3,033 s each on 16 vCPUs (AMD EPYC).", "r²SCAN+rVV10 force constants in VASP, 4 runs (98 to 101 atoms): 597 to 1,219 s each on 16 vCPUs (AMD EPYC, Intel Xeon).", "r²SCAN+rVV10 elastic constants in VASP, 6 runs (98 to 101 atoms): 972 to 1,801 s each on 16 vCPUs (AMD EPYC, Intel Xeon).", "HSE06 levels in VASP, 4 runs (98 to 101 atoms): 188 to 544 s each on 16 vCPUs (AMD EPYC, Intel Xeon).", "r²SCAN optical spectrum in VASP, 4 runs (98 to 101 atoms): 633 to 989 s each on 16 vCPUs (AMD EPYC, Intel Xeon)."]}